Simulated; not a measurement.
{"formula": "La3Pd12Sn", "space_group": "P4/mmm", "property": "plasma frequency and Fermi velocity", "method": {"name": "r²SCAN", "program": "The DFT code and BoltzTraP2 26.3.1", "known_error": "In our tests on 28 metals, its plasma frequencies missed the measured ones by 13% in the median and were mostly too high, most of all in the magnets Fe and FeSn, at 1.7 and 2.6 times the measured."}, "notes": ["BoltzTraP2 interpolated the bands from 507 irreducible k-points. The sums over the Fermi surface are at 300 K, without spin–orbit coupling. The plasma frequency is Drude's, unscreened. All electrons are taken to have one mean free path λ, which isn't calculated. Correlations that make electrons heavier are left out."], "structure": {"cell": {"a": 4.176, "c": 16.447}, "sites": [["La", "1a", 0, 0, 0], ["La", "2g", 0, 0, 0.2563], ["Pd", "1c", 0.5, 0.5, 0], ["Pd", "1d", 0.5, 0.5, 0.5], ["Pd", "2h", 0.5, 0.5, 0.2591], ["Pd", "4i", 0, 0.5, 0.1287], ["Pd", "4i", 0, 0.5, 0.387], ["Sn", "1b", 0, 0, 0.5]], "relaxed_in": "r²SCAN", "starting_structure": "a calculated one from the Alexandria database"}, "values": {"plasma_frequency_eV": 3.25, "rms_fermi_velocity_1e5_m_per_s": 5.61, "resistivity_times_mean_free_path_1e-16_ohm_m2": 27.7, "lowest_plasma_frequency_eV": 2.73, "highest_plasma_frequency_eV": 3.48, "resistivity_times_mean_free_path_along_best_axis_1e-16_ohm_m2": 24.1, "resistivity_times_mean_free_path_along_worst_axis_1e-16_ohm_m2": 39.5}, "ground_state": {"method": "r²SCAN", "program": "dft", "energy_above_hull_meV_per_atom": 13, "magnetic_order": "none"}, "notes_on_the_results": {"notes": ["The plasma frequency is 3.48 eV in the ab plane and 2.73 along c, with a root mean square of 3.25. On their own k-mesh, these sums have 0.23 states per eV and atom at the Fermi level.", "The resistivity times λ is 24.1 × 10⁻¹⁶ Ω m² in the ab plane and 39.5 along c, with a harmonic mean of 27.7."]}, "run_times": {"this_property": ["r²SCAN single point with band energies, 7 runs (16 atoms, 196 k-points): from 13 s (bands at 84 k-points) to 55 s (bands at 320 k-points) on 16 vCPUs, summing to 3.7 min.", "BoltzTraP2, band interpolation and Boltzmann transport, 4 runs (16 atoms, 6 bands): from 4 s (40 irreducible k-points) to 5 s (507 irreducible k-points) on 4 vCPUs (Intel Xeon), summing to 18 s.", "Together these used 60 vCPU-minutes."]}}